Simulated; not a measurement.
{"formula": "SrAgSb2", "space_group": "P4/nmm", "property": "Mössbauer parameters", "of": {"nucleus": "121Sb"}, "method": {"name": "r²SCAN+rVV10", "program": "dft", "known_error": "In our tests its isomer shifts missed 16 measured ones by 0.5 mm/s on average, and its quadrupole couplings missed 83 measured ones of various elements, three of them Sb's, by 10% in the median."}, "notes": ["The parameters are for atoms at rest. Velocities are for the γ ray of 37.13 keV. The coupling is eQVzz, for the ground level's tabulated quadrupole moment Q of −543 mb (Stone, IAEA, INDC(NDS)-0833, 2021). A site's number counts its element's sites in the structure's order.", "The isomer shift is against InSb, from the density at the nucleus by a straight line that is fitted to the measured shifts of 16 sites. In our tests that line put InSb itself at +0.47 mm/s, and not at zero. How well it ranks similar crystals hasn't been tested.", "Spin–orbit coupling is left out, which can move the gradients at and beside Sb. In our tests it moved some heavy elements' by next to nothing, and Bi's in Bi₂Se₃ by over half."], "structure": {"origin_choice": 2, "cell": {"a": 4.451, "c": 11.157}, "sites": [["Sr", "2c", 0.25, 0.25, 0.2566], ["Ag", "2a", 0.75, 0.25, 0], ["Sb", "2b", 0.75, 0.25, 0.5], ["Sb", "2c", 0.25, 0.25, 0.8456]], "relaxed_in": "r²SCAN+rVV10", "starting_structure": "a calculated one from the Alexandria database"}, "values": {"sites": {"Sb1": {"isomer_shift_mm_per_s": -1.72, "quadrupole_coupling_mm_per_s": 17.31, "Vzz_1e21_V_per_m2": -39.5, "asymmetry": 0, "Vzz_axis": "along c"}, "Sb2": {"isomer_shift_mm_per_s": 0.35, "quadrupole_coupling_mm_per_s": -2.95, "Vzz_1e21_V_per_m2": 6.73, "asymmetry": 0, "Vzz_axis": "along c"}}, "mean_isomer_shift_mm_per_s": -0.68}, "ground_state": {"method": "r²SCAN+rVV10", "program": "dft", "energy_above_hull_meV_per_atom": 72, "magnetic_order": "none"}, "notes_on_the_results": {"notes": ["By Löwdin's projections, Sb1's valence shell holds 1.67 s and 3.34 p electrons, of which the p orbital along the axis of Vzz holds 1.39 electrons, and the two across it 0.98 each on average; Sb2's valence shell holds 1.58 s and 3.87 p electrons, of which the p orbital along the axis of Vzz holds 1.26 electrons, and the two across it 1.30 each on average. These counts move charge from anions to cations, so they compare only between sites with like neighbours, and to about 0.03 electron. In our tests such counts followed large changes of a gradient, but not always those of about 10%. In a few test crystals an s electron was worth about −19 mm/s of shift, and a p electron +1."]}, "run_times": {"this_property": ["r²SCAN+rVV10 single point with electric field gradients, 2 runs (8 atoms): 5 s (784 k-points) and 24 s (1,690 k-points) on 16 vCPUs.", "r²SCAN+rVV10 single point (8 atoms, 384 k-points): 57 s on 4 vCPUs (Intel Xeon).", "Together these used 12 vCPU-minutes."]}}